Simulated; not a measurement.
{"formula": "TaNb3Mo4", "space_group": "Pmmm", "property": "plasma frequency and Fermi velocity", "method": {"name": "r²SCAN", "program": "The DFT code and BoltzTraP2 26.3.1", "known_error": "In our tests on 28 metals, its plasma frequencies missed the measured ones by 13% in the median and were mostly too high, most of all in the magnets Fe and FeSn, at 1.7 and 2.6 times the measured."}, "notes": ["BoltzTraP2 interpolated the bands from 1690 irreducible k-points. The sums over the Fermi surface are at 300 K, without spin–orbit coupling. The plasma frequency is Drude's, unscreened. All electrons are taken to have one mean free path λ, which isn't calculated. Correlations that make electrons heavier are left out."], "structure": {"cell": {"a": 3.217, "b": 4.549, "c": 9.1}, "sites": [["Ta", "1a", 0, 0, 0], ["Nb", "1c", 0, 0, 0.5], ["Nb", "2r", 0, 0.5, 0.2491], ["Mo", "1f", 0.5, 0.5, 0], ["Mo", "1h", 0.5, 0.5, 0.5], ["Mo", "2s", 0.5, 0, 0.2503]], "relaxed_in": "r²SCAN", "starting_structure": "a calculated one from the Alexandria database"}, "values": {"plasma_frequency_eV": 7.76, "rms_fermi_velocity_1e5_m_per_s": 8.33, "resistivity_times_mean_free_path_1e-16_ohm_m2": 7.14, "lowest_plasma_frequency_eV": 7.12, "highest_plasma_frequency_eV": 8.24, "resistivity_times_mean_free_path_along_best_axis_1e-16_ohm_m2": 6.3, "resistivity_times_mean_free_path_along_worst_axis_1e-16_ohm_m2": 8.47}, "ground_state": {"method": "r²SCAN", "program": "dft", "energy_above_hull_meV_per_atom": 2, "magnetic_order": "none"}, "notes_on_the_results": {"notes": ["The plasma frequency is 8.24 eV along a, 7.88 along b and 7.12 along c, with a root mean square of 7.76. On their own k-mesh, these sums have 0.55 states per eV and atom at the Fermi level.", "The resistivity times λ is 6.30 × 10⁻¹⁶ Ω m² along a, 6.97 along b and 8.47 along c, with a harmonic mean of 7.14."]}, "run_times": {"this_property": ["r²SCAN single point with band energies (8 atoms, 324 k-points, bands at 112 k-points): 19 s on 4 vCPUs (AMD EPYC).", "r²SCAN single point with band energies, 7 runs (8 atoms, 324 k-points): from 8 s (bands at 249 k-points) to 18 s (bands at 845 k-points) on 16 vCPUs (AMD EPYC), summing to 97 s.", "BoltzTraP2, band interpolation and Boltzmann transport, 4 runs (8 atoms): from 14 s (11 bands, 632 irreducible k-points) to 29 s (12 bands, 1,690 irreducible k-points) on 4 vCPUs (Intel Xeon), summing to 75 s.", "Together these used 32 vCPU-minutes."]}}